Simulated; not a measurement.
{"formula": "Rb2K2HgSb2", "space_group": "R-3m", "property": "refractive index and optical absorption", "method": {"name": "r²SCAN+rVV10 by independent particles, moved to HSE06's gap, without excitons, local fields, phonons or spin–orbit coupling", "program": "dft", "known_error": "In our tests on 54 crystals with direct gaps over 1.2 eV, it missed the refractive index measured below the gap by 3% on average, while Abbe numbers were about a quarter too high, and absorption near the edge was often only half the measured."}, "notes": ["If p, d or f levels of Hg and Sb form a band edge, spin–orbit coupling mixes them, which can brighten a weak or forbidden transition, though not one that parity forbids, and can shrink the spread between polarisations.", "The onsets share the error of HSE06's gap. In our tests on 150 semiconductors to which it gave 1 to 4 eV, HSE06 missed the measured gap by 0.3 eV on average, and was up to about 1 eV too narrow in ionic ones.", "The remaining notes are on the crystal's structure and ground state.", "Without spin–orbit coupling, a narrow gap in r²SCAN+rVV10 of a compound of Sb, Te, Hg or Tl can be too wide as well as too narrow."], "caution": "Some of these results are doubtful; see the notes after them.", "structure": {"cell": {"a": 6.111, "c": 29.489}, "sites": [["Rb", "6c", 0, 0, 0.3818], ["K", "6c", 0, 0, 0.208], ["Hg", "3a", 0, 0, 0], ["Sb", "6c", 0, 0, 0.0902]], "relaxed_in": "r²SCAN+rVV10", "starting_structure": "a calculated one from the Open Quantum Materials Database"}, "values": {"refractive_index_at_long_wavelengths": 2.42, "electronic_permittivity": 5.88, "refractive_index_at_589_nm": 3.26, "refractive_index_at_589_nm_by_polarisation": {"across c": 2.58, "along c": 4.31}, "birefringence_at_long_wavelengths": 0.786, "birefringence_at_589_nm": 1.728, "abbe_number": null, "onset_of_direct_absorption_at_1_per_μm_eV": 2.0, "onset_above_band_gap_eV": 0.54, "onset_of_direct_absorption_at_10_per_μm_eV": 2.34, "direct_absorption_at_589_nm_per_μm": 2.0, "efficiency_of_an_ideal_solar_cell_0.5_μm_thick_by_direct_absorption_percent": 17.5}, "ground_state": {"method": "r²SCAN+rVV10", "program": "dft", "energy_above_hull_meV_per_atom": 0, "magnetic_order": "none"}, "notes_on_the_results": {"notes": ["Every transition is moved up by 0.30 eV, which makes the least direct gap 1.57 eV, as in HSE06. The band gap in HSE06 is 1.46 eV, and without phonons nothing is absorbed between the two.", "The transition across r²SCAN+rVV10's least direct gap, at Γ, is forbidden or nearly so: its Kane energy 2|p|²/m is under 0.01 eV. The first transition at that point whose mean Kane energy is 1 eV or more lies 0.54 eV higher.", "Direct absorption that is under 1 per μm, but can still matter in a thick piece, begins at the least direct gap of 1.57 eV.", "Some polarisation reaches 1 per μm at 1.96 eV, and at 2.05 eV all of them do, a spread of 0.09 eV. By axis, it is first reached at 1.96 eV across c and 2.05 eV along c.", "Up to 9 eV, the mean ε₂, smoothed by 0.1 eV, has peaks of 10 at 2.7 eV, 8.3 at 3.7 eV and 4.0 at 6.0 eV.", "Light of 589 nm lies above the direct gap, so the index there is the real part of a complex one, which we haven't tested and which can change fast with the wavelength. The mean index rises by 0.2638 from 656 to 486 nm, for an Abbe number of 8.6, which doesn't count, since the crystal absorbs at or near those wavelengths.", "Sunlight (AM1.5G) offers 30.4 mA/cm² above the band gap of 1.46 eV, of which a film 500 nm thick on a mirror, with no reflection at its front, absorbs 16.5 by direct transitions. With only the radiative loss of a perfect absorber with that gap, a film's efficiency would be 17.5%.", "Spin–orbit coupling, which is left out, narrows the least direct gap by 0.17 eV, and may move the onsets by as much. The absorption at 589 nm could then be much stronger."]}, "run_times": {"this_property": ["HSE06 single point with band energies (7 atoms, 49 k-points, bands at 5 k-points): 14 s on 16 vCPUs (AMD EPYC).", "r²SCAN+rVV10 single point with independent-particle optics (7 atoms, 64 k-points, 96 bands, k·p interpolation between the k-points): 30 s on 4 vCPUs (AMD EPYC).", "r²SCAN+rVV10 single point with independent-particle optics (7 atoms, 64 k-points, 1 k-point for the optics, 14 empty bands): 19 s on 4 vCPUs (AMD EPYC).", "Together these used 7.0 vCPU-minutes."]}}